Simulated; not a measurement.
{"formula": "In7Bi5", "space_group": "Cm", "property": "electric field gradients and quadrupole couplings", "method": {"name": "r²SCAN+rVV10", "program": "dft", "known_error": "In our tests on 74 crystals, 83 quadrupole couplings of various elements lay typically 10% from the measured ones, and within 25% four times in five, though small ones can be far off."}, "notes": ["The gradients are for atoms at rest. Vzz is the tensor's principal value of largest size. A coupling is the size of eQVzz/h, for the isotope's tabulated quadrupole moment Q (Stone, IAEA, INDC(NDS)-0833, 2021, and for Bi arXiv:2503.19488). A site's number counts its element's sites in the structure's order. The gradients are calculated with harder PAW data than usual, which can change the gradients at elements other than Bi by about a tenth.", "Spin–orbit coupling is left out, which can move the gradients at and beside In and Bi. In our tests it moved some heavy elements' by next to nothing, and Bi's in Bi₂Se₃ by over half."], "caution": "Some of these results are doubtful; see the notes after them.", "values": {"sites": {"In1": {"Vzz_1e21_V_per_m2": 3.05, "asymmetry": 0.97, "isotope": "115In", "quadrupole_coupling_size_MHz": 57.0, "highest_NQR_line_MHz": 8.72}, "In2": {"Vzz_1e21_V_per_m2": -5.12, "asymmetry": 0.95, "isotope": "115In", "quadrupole_coupling_size_MHz": 95.5, "highest_NQR_line_MHz": 14.7}, "In3": {"Vzz_1e21_V_per_m2": 14.2, "asymmetry": 0.91, "isotope": "115In", "quadrupole_coupling_size_MHz": 264, "highest_NQR_line_MHz": 41.0}, "In4": {"Vzz_1e21_V_per_m2": 1.94, "asymmetry": 0.71, "isotope": "115In", "quadrupole_coupling_size_MHz": 36.1, "highest_NQR_line_MHz": 5.77}, "In5": {"Vzz_1e21_V_per_m2": -4.58, "asymmetry": 0.94, "isotope": "115In", "quadrupole_coupling_size_MHz": 85.5, "highest_NQR_line_MHz": 13.2}, "In6": {"Vzz_1e21_V_per_m2": null}, "In7": {"Vzz_1e21_V_per_m2": -13.5, "asymmetry": 0.97, "isotope": "115In", "quadrupole_coupling_size_MHz": 253, "highest_NQR_line_MHz": 38.7}, "Bi1": {"Vzz_1e21_V_per_m2": 14.2, "asymmetry": 0.65, "Vzz_axis": "along a (towards a neighbouring In)", "isotope": "209Bi", "quadrupole_coupling_size_MHz": 145, "highest_NQR_line_MHz": 23.3}, "Bi2": {"Vzz_1e21_V_per_m2": 13.8, "asymmetry": 0.02, "Vzz_axis": "towards a neighbouring Bi", "isotope": "209Bi", "quadrupole_coupling_size_MHz": 141, "highest_NQR_line_MHz": 23.5}, "Bi3": {"Vzz_1e21_V_per_m2": 16.1, "asymmetry": 0.51, "Vzz_axis": "towards a neighbouring Bi", "isotope": "209Bi", "quadrupole_coupling_size_MHz": 165, "highest_NQR_line_MHz": 26.8}, "Bi4": {"Vzz_1e21_V_per_m2": 18.6, "asymmetry": 0.58, "Vzz_axis": "towards a neighbouring Bi", "isotope": "209Bi", "quadrupole_coupling_size_MHz": 189, "highest_NQR_line_MHz": 30.7}, "Bi5": {"Vzz_1e21_V_per_m2": -21.0, "asymmetry": 0.21, "Vzz_axis": "at 12° to its shortest bond (to In)", "isotope": "209Bi", "quadrupole_coupling_size_MHz": 215, "highest_NQR_line_MHz": 35.7}}}, "structure": {"cell": {"a": 14.204, "b": 6.025, "c": 9.313, "beta": 116.43}, "sites": [["In", "2a", 0, 0, 0], ["In", "2a", 0.0275, 0, 0.3788], ["In", "2a", 0.1304, 0, 0.8047], ["In", "2a", 0.2845, 0, 0.6649], ["In", "2a", 0.6569, 0, 0.2921], ["In", "2a", 0.7496, 0, 0.7199], ["In", "2a", 0.8941, 0, 0.5619], ["Bi", "2a", 0.2221, 0, 0.3037], ["Bi", "2a", 0.3696, 0, 0.0921], ["Bi", "2a", 0.5167, 0, 0.4819], ["Bi", "2a", 0.5171, 0, 0.9052], ["Bi", "2a", 0.8012, 0, 0.0779]], "relaxed_in": "r²SCAN+rVV10", "starting_structure": "a calculated one from the Alexandria database"}, "ground_state": {"method": "r²SCAN+rVV10", "program": "dft", "energy_above_hull_meV_per_atom": 78, "magnetic_order": "none"}, "notes_on_the_results": {"notes": ["In 10²¹ V/m², Vzz comes out as −1.28 (asymmetry 0.38) at In6. That isn't given as a value, since it changes much with the k-points.", "At Bi1, a coarser mesh of k-points changes the gradient by 6%.", "At Bi3, a coarser mesh of k-points changes the gradient by 5%.", "At Bi5, a coarser mesh of k-points changes the gradient by 6%.", "By Löwdin's projections, Bi3's p orbital along the axis of Vzz holds 1.00 electrons, and the two across it 1.06 each on average; Bi4's p orbital along the axis of Vzz holds 1.01 electrons, and the two across it 1.05 each on average; Bi5's p orbital along the axis of Vzz holds 1.08 electrons, and the two across it 1.00 each on average. These counts move charge from anions to cations, so they compare only between sites with like neighbours, and to about 0.03 electron. In our tests an imbalance of under 0.2 electron followed the gradient poorly.", "At In1, In2, In3, In4, In5 and In7, a coarser mesh of k-points may change the gradient by up to a quarter, or by 0.04 × 10²¹ V/m² where it is small.", "Where the asymmetry is near 1, Vzz's sign and axis say little.", "The remaining notes are on the crystal's structure and ground state.", "The crystal's relaxation moved far from the starting structure."]}, "run_times": {"this_property": ["r²SCAN+rVV10 single point with electric field gradients, 2 runs (12 atoms, 800 eV cutoff): 95 s (288 k-points) and 2.4 min (525 k-points) on 16 vCPUs (AMD EPYC).", "r²SCAN+rVV10 single point (12 atoms, 240 k-points): 41 s on 16 vCPUs (AMD EPYC).", "Together these used 75 vCPU-minutes."]}}